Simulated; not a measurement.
{"formula": "AgCl", "space_group": "Fm-3m", "property": "sound speeds, the Debye temperature, and rough estimates of the thermal conductivity", "method": {"name": "Christoffel's equation for sound, starting from the crystal as relaxed in optB88-vdW", "program": "VASP 6.6.1", "run_in": "optB88-vdW", "by_quantity": ["Debye temperature, longitudinal speed of sound, transverse speed of sound: optB88-vdW, from the elastic constants"], "in_general": "The elastic constants, from strained cells in the ground state's own method, give the speeds and the Debye temperature. Cahill's model gives the conductivity of a glass, and Slack's formula a rough one for the crystal, with no scattering calculated and the anharmonicity guessed from Poisson's ratio. In our test on 51 measured crystals, with r²SCAN's elastic constants, Slack's was typically off by a factor of 2.6, either way. The ground state's own program gives the stresses. Our own scripts fit the elastic constants to them, and apply the published formulas."}, "values": {"longitudinal_sound_speed_of_a_polycrystal_in_km/s": 3.29, "shear_sound_speed_of_a_polycrystal_in_km/s": 1.22, "Debye_mean_of_the_sound_speeds_in_km/s": 1.36, "highest_sound_speed_in_any_direction_in_km/s": 3.53, "lowest_sound_speed_in_any_direction_in_km/s": 0.99, "acoustic_impedance_of_a_polycrystal_in_MRayl": 18.2, "Debye_temperature_from_the_elastic_constants_in_K": 145, "least_lattice_thermal_conductivity_at_300_K_by_Cahill's_model_in_W/(m_K)": 0.4, "lattice_thermal_conductivity_at_300_K_by_Slack's_formula_in_W/(m_K)": 0.4}, "structure": {"cell": {"a": 5.566}, "sites": [["Ag", "4a", 0, 0, 0], ["Cl", "4b", 0.5, 0.5, 0.5]], "relaxed_in": "optB88-vdW", "starting_structure": "a measured one from the Crystallography Open Database"}, "notes_on_the_results": {"notes": ["Sound, from the elastic constants by VASP's optB88-vdW: in a polycrystal 3.29 km/s lengthwise and 1.22 in shear, from a bulk modulus of 48.9 GPa, a shear modulus of 8.2 GPa and a density of 5.52 g/cm³. Its acoustic impedance is 18.2 MRayl.", "The three waves' speeds in km/s are 3.53, 0.99 and 0.99 along a. Over all directions they range from 0.99 to 3.53.", "Debye temperature: 145 K, from a mean speed of 1.36 km/s, which is over the single crystal's directions and weights the slowest waves most.", "Cahill's model gives 0.40 W/(m K) at 300 K for the conductivity that its lattice would have as a glass, which is roughly the least that it could have.", "Slack's formula gives 0.44 W/(m K) at 300 K, for 2 atoms in the primitive cell and a Grüneisen parameter of 2.88, which is only guessed from Poisson's ratio, 0.42. No scattering of phonons was calculated."]}, "run_times": {"this_calculation": ["The learned potential PET-OMat, finite-difference Hessian to precondition DFT's relaxation, 2 runs (2 atoms): 1 s each on 4 vCPUs (AMD EPYC).", "VASP, optB88-vdW relaxation in a fixed cell for the elastic constants, 2 runs (2 atoms, 11×11×11 k-mesh, 1 step): 36 to 37 s each on 16 vCPUs (AMD EPYC).", "Together these used 20 vCPU-minutes."]}}